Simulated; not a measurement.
{"formula": "Y5Au2Sn", "space_group": "I4/mcm", "property": "Bader charges", "method": {"name": "r²SCAN, with Bader's analysis of the density", "program": "our DFT code", "known_error": "In our tests on over 100 crystals, our DFT code's and VASP's mean charges of an element differed by 0.01 e in the median, and by about 0.3 e at most, in perchlorates, where our DFT code's match a calculation with all the electrons."}, "notes": ["Sites are numbered by element in the order of the structure's list, and are given only where an element's atoms differ by 0.05 e or more.", "A Bader charge is not an oxidation state: in a salt it's usually smaller, and in an alloy it also counts how the atoms share the space.", "Our own script averages the atoms' charges, and gives any maximum of the density on a bond between two like atoms of a non-metal or metalloid to those atoms.", "Electrons between the atoms, as in an electride, count as an atom's unless the density has a maximum there.", "The values leave out spin–orbit coupling."], "values": {"mean_charges_e": {"Y": 1.47, "Au": -2.33, "Sn": -2.43}, "charges_of_unlike_sites_e": {"Y1": 1.56, "Y2": 1.45}, "mean_basin_volumes_Å3": {"Y": 18.9, "Au": 35.3, "Sn": 45.6}, "electrons_outside_the_atoms_per_formula_unit": 0.28}, "structure": {"cell": {"a": 8.023, "c": 13.263}, "sites": [["Y", "4c", 0, 0, 0], ["Y", "16l", 0.1579, 0.6579, 0.1426], ["Au", "8h", 0.3647, 0.8647, 0], ["Sn", "4a", 0, 0, 0.25]], "relaxed_in": "r²SCAN", "starting_structure": "a calculated one from the Alexandria database"}, "ground_state": {"method": "r²SCAN", "program": "our DFT code", "energy_above_hull_meV_per_atom": 27, "magnetic_order": "none"}, "notes_on_the_results": {"notes": ["The density has maxima away from the nuclei, whose 0.28 electrons per formula unit belong to no atom."]}, "run_times": {"this_property": ["Our DFT code, r²SCAN single point with Bader charges (16 atoms, 200 k-points): 51 s on 4 vCPUs (Intel Xeon)."]}}